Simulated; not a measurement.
{"formula": "NaF", "space_group": "Fm-3m", "property": "relaxed structure and ground state", "method": {"name": "LDA", "program": "dft", "in_general": "The crystal is relaxed with density functional theory in a plane-wave PAW code, using LDA, the local density approximation, with spin. DFT starts from a learned potential's guess (PET-MAD or PET-OMat) where that lies near the starting structure, and from the starting structure too where the guess goes far. A few collinear magnetic orders are tried wherever a moment survives, and the relaxation keeps the starting symmetry unless such an order lowers it. All this is at 0 K, for perfectly ordered crystals, without zero-point energy, spin–orbit coupling, a Hubbard U or long-range dispersion forces.", "caveats": ["Its PAW files were made for PBE, and in tests two programs' LDA formation energies typically differed by 0.01 eV per atom, and by 0.02 in oxides."]}, "values": {"volume_Å3_per_atom": 11.41, "density_g_per_cm3": 3.06, "formation_energy_eV_per_atom": -2.894, "band_gap_eV": 6.46, "least_direct_gap_eV": 6.46, "magnetic_order": "none"}, "structure": {"cell": {"a": 4.502}, "sites": [["Na", "4a", 0, 0, 0], ["F", "4b", 0.5, 0.5, 0.5]], "relaxed_in": "LDA", "starting_structure": "a measured one from the Crystallography Open Database", "before_relaxation": {"space_group": "Fm-3m", "cell": {"a": 4.634}, "sites": [["Na", "4a", 0, 0, 0], ["F", "4b", 0.5, 0.5, 0.5]]}}, "measured": ["Measured at 303 K: a = 4.634 Å (Deshpande, Acta Crystallographica, 1961; COD 9007457). The relaxed volume is 8.3% smaller."], "notes_on_the_results": {"notes": ["Relaxed NaF: space group Fm-3m, 2 atoms in the primitive cell, 11.41 Å³ per atom, 3.06 g/cm³", "Neighbours: Na has 6 F at 2.25 Å [NaF₆ octahedron]. F has 6 Na at 2.25 Å. The shortest Na–Na distance is 3.18 Å.", "Formation energy: −2.894 eV per atom, from bcc Na (space group Im-3m) and F₂ molecules.", "Magnetism: no moments survive from a start with parallel spins.", "Band gap (LDA): 6.46 eV, direct, at Γ."]}, "run_times": {"this_calculation": ["LDA single point, 2 runs (2 atoms): 1 s (7×7×7 k-mesh, spin-polarised) and 2 s (12×12×12 k-mesh) on 4 vCPUs (Intel Xeon).", "LDA relaxation (2 atoms, 7×7×7 k-mesh, 4 steps): 1 s on 4 vCPUs (Intel Xeon).", "LDA single point with band energies, 2 runs (2 atoms, 7×7×7 k-mesh): 1 s (bands at 96 k-points) and 1 s (bands at 2 k-points) on 4 vCPUs (Intel Xeon).", "Together these used 24 vCPU-seconds."]}}